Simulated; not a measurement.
{"material": "amorphous SiO₂/largely crystalline HfO₂ with an oxide layer of 75% Ti and 25% Y", "family": "dipole layers between amorphous silica and largely crystalline hafnia", "design": {"dopant": "Ti", "codopant": "Y", "share": 25}, "added_cations_1e14_per_cm2": {"Ti": 5.44, "Y": 1.81}, "method": "Learned potentials made this structure. NEP89 quenched the two films, and PET-MAD relaxed them, and then, with every mass set to 25 u, melted the middle of the stack at 5000 K, held it at 3200 K for 4.5 ps, cooled it to 1400 K in 9 ps and then to 100 K, and relaxed it. r²SCAN at 500 eV (PAW, Γ point, dipole correction) then relaxed it for up to 12 steps, towards 0.12 eV/Å. Atoms tagged 0 stayed where the potentials put them, and those tagged 2 moved as one body. The undoped stacks' and crystalline oxides' values were calculated beforehand in the DFT code, with the same PAW files. A threshold shift is the vacuum step of a blank, which is the same stack with a layer of HfO₂, less this stack's.", "check_against_measurements": "This method missed its check: for six elements, differences between mean shifts were 0.32 V off, where 0.25 was allowed and predicting no change gives 0.44. That supports a large change's direction, and not its size. The other quantities are unchecked. Measured with Ti alone, in other stacks: about +0.25 V for 1 nm of its oxide (Maeng et al., Applied Physics Letters 96, 082905, 2010). Measured with Y alone, in other stacks: −0.14 V for 0.1 nm of its oxide, and −0.22 V for 0.7 nm (Zheng et al., IEEE Transactions on Electron Devices, 2022).", "limits": "There is no silicon channel, gate metal or fixed charge, and the layer was put at the interface by hand. The potentials have no explicit long-range electrostatics. PET-MAD's energies favour large dipoles more than r²SCAN's do, so it probably exaggerates differences between layers. The slab's free faces can set its gap. The melt's height is fixed by an assumed volume for each oxide, which the added thickness mostly repeats.", "note": "This is one small glass. Its step scatters from glass to glass by 0.6 to 1.2 V, depending on the layer, so only the mean of many is a prediction. A state's shares are as the DFT code divides it among the atoms, and another division would give other shares.", "zero_of_the_shifts": "The blank only adds HfO₂ to HfO₂, which should shift nothing, yet its vacuum step lies 0.26 ± 0.05 V from that of the stack with no layer, for an unknown cause. So the zero of these shifts is unsure by about that much, and those from the blank were mostly more negative than the measured ones. This layer's mean shift is negative from the blank and positive from the stack with no layer, so the calculation doesn't show which way it moves a threshold.", "threshold_shift_of_all_cells_V": {"mean": -0.105, "standard_error": 0.063, "cells": 127, "mean_from_the_stack_with_no_layer": 0.158}, "r2SCAN": {"vacuum_step_hafnia_less_silica_eV": -1.983, "slab_gap_eV": 2.574, "highest_filled_state_shares": {"O": 0.95, "Si": 0.03, "Hf": 0.0, "Y": 0.01, "Ti": 0.01}, "lowest_empty_state_shares": {"O": 0.18, "Si": 0.01, "Hf": 0.01, "Y": 0.0, "Ti": 0.79}, "threshold_shift_V": 1.017, "largest_force_left_eV_per_angstrom": 0.073, "dopants": {"Ti": {"effective_coordination_number": 4.53, "oxygen_bond_angstrom": 1.882, "share_of_its_oxygens_on_Si": 0.38, "share_of_its_oxygens_on_Hf": 0.58}, "Y": {"effective_coordination_number": 5.55, "oxygen_bond_angstrom": 2.282, "share_of_its_oxygens_on_Si": 0.62, "share_of_its_oxygens_on_Hf": 0.38}}, "Si_O_Si_bridges": 39, "oxygens_on_one_Si": 18, "O_O_bonds": 0}, "HSE06_on_that_structure": {"vacuum_step_hafnia_less_silica_eV": -2.116, "slab_gap_eV": 3.898}, "structure_from_the_learned_potentials": {"cell_angstrom": [10.5, 10.5, 29.0], "elements": "O Si Si Si O O O Si O O O O O O O Si O O Si Si O O Si O O Si O O Si O Si O Si O Si O O O Si O O O O O Si Si O O O Si O O O O Si O O Si O O O O O Si O Si O Si Si Si O O O O Hf O O O Hf Hf O Hf O Hf Hf O O Hf O O O O Hf O O O O Hf Hf O O O Hf O O Hf O O O O Hf O Hf Hf O O Hf Hf Hf O O O O O O O O O Hf O O Hf Hf Hf Hf O O O O Hf O O O O Y O O Ti O O Ti Ti O O O O Y Ti O O Ti Ti O O O O O", "tags": "00010101100101010011101101110001011110000001000010010101011110101100010112121211111222221212111212222222112122211212121121221211112122121122211111111111111111111111111", "positions_angstrom": [[7.743, 0.365, 5.696], [9.655, 6.299, 8.315], [7.18, 1.645, 6.571], [6.956, 3.717, 12.188], [1.966, 5.513, 5.898], [2.781, 3.938, 9.888], [10.245, 7.582, 7.53], [1.907, 8.953, 10.375], [1.104, 10.25, 10.926], [6.762, 8.245, 5.502], [7.498, 1.3, 8.149], [9.476, 1.24, 10.5], [8.402, 5.485, 7.664], [3.848, 2.545, 11.939], [0.429, 5.288, 8.236], [4.602, 5.537, 16.134], [3.124, 0.401, 6.922], [3.268, 7.054, 7.66], [10.146, 7.187, 11.02], [2.491, 3.285, 11.34], [6.115, 4.842, 11.41], [9.973, 4.476, 5.944], [5.627, 6.42, 11.257], [6.764, 7.45, 11.636], [5.882, 6.712, 7.489], [8.045, 0.975, 11.247], [3.666, 5.358, 17.494], [7.264, 10.37, 10.275], [1.796, 0.036, 7.792], [5.55, 1.588, 6.372], [4.544, 6.226, 8.247], [1.083, 7.559, 10.351], [3.195, 3.532, 8.339], [9.201, 6.705, 9.784], [9.393, 5.413, 13.261], [3.748, 5.136, 14.752], [2.056, 0.61, 16.059], [1.057, 1.199, 8.687], [6.973, 10.341, 8.698], [4.412, 6.795, 5.362], [4.245, 4.676, 7.865], [9.366, 8.758, 5.51], [4.045, 2.17, 8.448], [4.434, 6.58, 12.374], [7.913, 9.271, 6.091], [8.308, 4.665, 6.267], [7.144, 5.593, 5.463], [2.264, 9.379, 8.838], [2.39, 4.234, 12.723], [2.872, 6.86, 6.083], [5.365, 10.351, 8.34], [4.86, 6.488, 9.808], [7.734, 9.245, 7.739], [3.111, 8.674, 11.434], [6.051, 6.814, 5.877], [1.21, 2.343, 11.154], [7.751, 3.126, 6.241], [3.453, 1.36, 16.029], [6.48, 8.896, 14.762], [9.55, 9.105, 15.16], [9.621, 8.408, 11.844], [1.903, 3.441, 7.327], [7.293, 2.446, 11.274], [0.908, 4.65, 6.804], [8.28, 4.3, 12.926], [3.383, 7.759, 12.754], [0.64, 10.018, 6.821], [0.274, 8.526, 6.33], [4.538, 0.976, 7.49], [0.563, 1.128, 10.28], [1.712, 7.989, 5.692], [8.682, 7.277, 19.479], [1.629, 4.089, 16.101], [2.053, 5.755, 21.817], [4.622, 2.212, 19.473], [10.026, 2.26, 21.61], [5.94, 2.244, 17.851], [2.054, 9.256, 21.82], [10.153, 3.55, 16.029], [2.212, 7.328, 17.57], [10.352, 10.38, 17.639], [4.736, 5.743, 19.522], [8.188, 1.679, 18.962], [3.52, 9.254, 23.217], [6.184, 0.511, 22.115], [7.3, 2.262, 21.818], [4.772, 5.76, 21.633], [6.184, 7.509, 22.115], [8.768, 4.186, 19.37], [4.815, 0.508, 23.59], [10.487, 4.701, 14.294], [7.63, 4.011, 23.634], [4.37, 9.223, 19.486], [5.99, 3.895, 19.921], [3.505, 3.934, 19.589], [7.297, 9.261, 21.82], [0.517, 0.509, 19.904], [3.52, 2.254, 23.217], [8.777, 2.259, 23.198], [10.069, 7.51, 23.564], [7.628, 0.512, 23.633], [10.025, 5.759, 21.61], [3.519, 5.754, 23.215], [4.772, 9.26, 21.634], [5.847, 7.608, 20.043], [9.887, 2.411, 19.577], [2.372, 7.504, 23.633], [8.062, 9.549, 18.972], [2.372, 4.004, 23.633], [4.815, 7.506, 23.59], [0.94, 0.505, 22.098], [0.205, 7.919, 17.694], [10.0, 9.051, 19.364], [0.94, 4.004, 22.095], [8.138, 3.287, 16.485], [2.371, 0.504, 23.638], [7.166, 4.017, 18.121], [8.777, 5.758, 23.197], [10.096, 5.817, 19.365], [4.589, 7.188, 16.197], [10.07, 4.006, 23.566], [3.503, 7.333, 19.266], [10.067, 0.509, 23.566], [4.815, 4.008, 23.591], [2.688, 9.271, 17.995], [4.773, 2.261, 21.634], [5.86, 0.509, 19.926], [3.297, 2.138, 17.551], [1.773, 0.572, 18.102], [0.684, 7.561, 20.079], [2.054, 2.253, 21.819], [9.636, 7.191, 16.043], [0.939, 7.506, 22.095], [8.776, 9.259, 23.198], [2.101, 3.96, 18.107], [7.299, 5.76, 21.818], [8.85, 6.642, 14.169], [6.397, 5.905, 18.337], [7.63, 7.509, 23.632], [6.184, 4.01, 22.116], [10.025, 9.259, 21.61], [1.41, 5.762, 18.47], [0.75, 3.96, 19.959], [5.809, 4.466, 16.24], [7.926, 8.685, 13.023], [2.088, 6.892, 13.287], [1.395, 6.754, 15.744], [4.096, 3.524, 13.457], [7.902, 7.615, 16.895], [4.756, 0.389, 15.939], [4.968, 8.946, 15.442], [9.438, 0.158, 16.039], [5.723, 9.226, 17.977], [0.545, 2.516, 17.864], [3.871, 8.714, 13.98], [5.988, 3.283, 13.485], [6.428, 2.244, 15.551], [1.85, 5.521, 14.429], [3.868, 2.446, 14.898], [3.317, 0.596, 19.583], [7.144, 7.78, 18.486], [7.03, 0.428, 18.324], [7.634, 0.504, 16.5], [9.65, 5.375, 17.139], [9.958, 1.7, 15.282], [10.228, 5.836, 11.962], [8.005, 0.362, 12.717]]}, "structure_after_r2SCAN": {"cell_angstrom": [10.5, 10.5, 29.0], "elements": "O Si Si Si O O O Si O O O O O O O Si O O Si Si O O Si O O Si O O Si O Si O Si O Si O O O Si O O O O O Si Si O O O Si O O O O Si O O Si O O O O O Si O Si O Si Si Si O O O O Hf O O O Hf Hf O Hf O Hf Hf O O Hf O O O O Hf O O O O Hf Hf O O O Hf O O Hf O O O O Hf O Hf Hf O O Hf Hf Hf O O O O O O O O O Hf O O Hf Hf Hf Hf O O O O Hf O O O O Y O O Ti O O Ti Ti O O O O Y Ti O O Ti Ti O O O O O", "tags": "00010101100101010011101101110001011110000001000010010101011110101100010112121211111222221212111212222222112122211212121121221211112122121122211111111111111111111111111", "positions_angstrom": [[7.743, 0.365, 5.696], [9.655, 6.299, 8.315], [7.18, 1.645, 6.571], [6.884, 3.609, 11.943], [1.966, 5.513, 5.898], [2.707, 3.95, 9.84], [10.245, 7.582, 7.53], [1.924, 8.941, 10.36], [1.103, 10.222, 10.92], [6.762, 8.245, 5.502], [7.498, 1.3, 8.149], [9.432, 1.128, 10.505], [8.402, 5.485, 7.664], [3.78, 2.447, 11.75], [0.429, 5.288, 8.236], [4.58, 5.315, 15.873], [3.124, 0.401, 6.922], [3.268, 7.054, 7.66], [10.177, 7.176, 10.965], [2.412, 3.21, 11.226], [5.972, 4.747, 11.276], [9.973, 4.476, 5.944], [5.612, 6.368, 11.194], [6.85, 7.297, 11.479], [5.882, 6.712, 7.489], [7.979, 0.914, 11.208], [3.637, 5.047, 17.206], [7.253, 10.257, 10.274], [1.796, 0.036, 7.792], [5.55, 1.588, 6.372], [4.544, 6.226, 8.247], [1.105, 7.551, 10.303], [3.195, 3.532, 8.339], [9.181, 6.754, 9.755], [9.341, 5.257, 12.985], [3.708, 4.958, 14.507], [2.031, 0.424, 15.706], [1.057, 1.199, 8.687], [6.973, 10.341, 8.698], [4.412, 6.795, 5.362], [4.245, 4.676, 7.865], [9.366, 8.758, 5.51], [4.045, 2.17, 8.448], [4.514, 6.61, 12.379], [7.913, 9.271, 6.091], [8.308, 4.665, 6.267], [7.144, 5.593, 5.463], [2.264, 9.379, 8.838], [2.346, 4.132, 12.591], [2.872, 6.86, 6.083], [5.365, 10.351, 8.34], [4.784, 6.51, 9.805], [7.734, 9.245, 7.739], [3.131, 8.655, 11.409], [6.051, 6.814, 5.877], [1.106, 2.315, 11.113], [7.751, 3.126, 6.241], [3.431, 1.166, 15.715], [6.383, 8.673, 14.546], [9.459, 8.858, 14.83], [9.668, 8.363, 11.851], [1.903, 3.441, 7.327], [7.174, 2.337, 11.023], [0.908, 4.65, 6.804], [8.274, 4.146, 12.549], [3.358, 7.701, 12.707], [0.64, 10.018, 6.821], [0.274, 8.526, 6.33], [4.538, 0.976, 7.49], [0.518, 1.069, 10.255], [1.712, 7.989, 5.692], [8.595, 7.026, 19.134], [1.577, 3.878, 15.77], [1.936, 5.502, 21.438], [4.546, 1.973, 19.1], [9.909, 2.007, 21.232], [5.896, 1.996, 17.484], [1.936, 9.003, 21.441], [10.099, 3.29, 15.692], [2.097, 7.113, 17.243], [10.292, 10.145, 17.262], [4.632, 5.488, 19.157], [8.114, 1.376, 18.645], [3.402, 9.001, 22.838], [6.066, 0.258, 21.737], [7.182, 2.01, 21.439], [4.654, 5.508, 21.254], [6.066, 7.256, 21.737], [8.684, 3.92, 18.978], [4.697, 0.255, 23.211], [10.397, 4.514, 14.024], [7.512, 3.758, 23.255], [4.274, 8.982, 19.109], [5.899, 3.64, 19.542], [3.407, 3.672, 19.288], [7.179, 9.008, 21.442], [0.431, 0.258, 19.535], [3.402, 2.001, 22.839], [8.659, 2.006, 22.819], [9.951, 7.257, 23.186], [7.511, 0.259, 23.254], [9.907, 5.506, 21.232], [3.401, 5.502, 22.836], [4.654, 9.007, 21.255], [5.743, 7.389, 19.664], [9.797, 2.167, 19.202], [2.254, 7.251, 23.255], [7.957, 9.275, 18.598], [2.254, 3.752, 23.254], [4.697, 7.253, 23.212], [0.822, 0.252, 21.72], [0.088, 7.689, 17.368], [9.896, 8.821, 19.007], [0.822, 3.751, 21.717], [8.099, 3.008, 16.137], [2.254, 0.251, 23.26], [7.075, 3.779, 17.729], [8.659, 5.505, 22.819], [10.007, 5.566, 18.972], [4.534, 6.944, 15.996], [9.952, 3.753, 23.187], [3.408, 7.091, 18.917], [9.949, 0.256, 23.187], [4.697, 3.755, 23.213], [2.635, 9.042, 17.61], [4.655, 2.008, 21.256], [5.76, 0.241, 19.542], [3.245, 1.928, 17.234], [1.707, 0.327, 17.734], [0.601, 7.327, 19.698], [1.937, 2.0, 21.441], [9.55, 6.943, 15.715], [0.821, 7.253, 21.717], [8.658, 9.006, 22.819], [2.029, 3.716, 17.782], [7.181, 5.507, 21.44], [8.709, 6.435, 13.888], [6.319, 5.659, 18.027], [7.512, 7.256, 23.254], [6.066, 3.757, 21.738], [9.907, 9.006, 21.232], [1.339, 5.517, 18.115], [0.654, 3.714, 19.593], [5.804, 4.261, 15.925], [7.867, 8.606, 12.861], [2.081, 6.747, 13.086], [1.273, 6.541, 15.46], [4.113, 3.412, 13.249], [7.802, 7.33, 16.547], [4.757, 0.237, 15.676], [4.943, 8.75, 15.37], [9.396, -0.067, 15.667], [5.611, 8.979, 17.559], [0.47, 2.272, 17.498], [3.708, 8.613, 14.001], [5.995, 3.134, 13.264], [6.433, 1.92, 15.165], [1.793, 5.313, 14.146], [3.874, 2.27, 14.619], [3.224, 0.356, 19.226], [7.07, 7.511, 18.146], [6.948, 0.184, 17.958], [7.605, 0.246, 16.157], [9.57, 5.131, 16.812], [9.937, 1.47, 14.902], [10.276, 5.758, 11.797], [7.85, 0.386, 12.719]]}, "run_times": ["melt and quench of 2 cells with the learned potential PET-MAD, 64 runs (167 atoms): 3,027 to 7,310 s each on 4 vCPUs (AMD EPYC, Intel Xeon).", "r²SCAN relaxation, 128 runs (167 atoms): 113 to 884 s each on 16 vCPUs (AMD EPYC, Intel Xeon).", "HSE06 single point, 4 runs (167 atoms): 478 to 940 s each on 16 vCPUs (AMD EPYC, Intel Xeon)."]}